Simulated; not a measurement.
{"formula": "Cs4CdZnSn2", "space_group": "C2/m", "property": "spin–orbit splittings at the band edges", "method": {"name": "r²SCAN with spin–orbit coupling", "program": "dft", "known_error": "In our tests on 11 semiconductors with no atom heavier than tellurium, r²SCAN's split-off energies were typically 5% under the measured ones (in Carrier and Wei, arXiv:cond-mat/0403409), while its gaps are usually too narrow, and its spin splittings have had only one test against measurement (Sakano et al., arXiv:1205.3005)."}, "notes": ["The bands, and so the gap, were made self-consistent with spin–orbit coupling, with no atom moved.", "The crystal has an inversion, which with time reversal keeps every level twofold, so no band's spins are split."], "structure": {"cell": {"a": 8.54, "b": 12.077, "c": 7.061, "beta": 90.74}, "sites": [["Cs", "8j", 0.1539, 0.3338, 0.7494], ["Cd", "2a", 0, 0, 0], ["Zn", "2c", 0, 0, 0.5], ["Sn", "4i", 0.235, 0, 0.7368]], "relaxed_in": "r²SCAN", "starting_structure": "a calculated one from the Open Quantum Materials Database"}, "values": {"r²SCAN_gap_without_the_coupling_eV": 0.65, "r²SCAN_gap_with_the_coupling_eV": 0.65, "valence_top_at": "Γ", "conduction_bottom_at": "Γ", "valence_spin_splitting_meV": 0, "valence_spin_splitting_coefficient_α_eV_Å": 0, "conduction_spin_splitting_meV": 0, "conduction_spin_splitting_coefficient_α_eV_Å": 0}, "ground_state": {"method": "r²SCAN", "program": "dft", "energy_above_hull_meV_per_atom": 2, "magnetic_order": "none"}, "notes_on_the_results": {"notes": ["Without the coupling, neither edge is a threefold level that lies clear of the other bands, so no split-off energy is given.", "The remaining notes are on the crystal's structure and ground state.", "At its size, the gap in r²SCAN is typically 20 to 40% too narrow, by our tests, and can be under half the real one."]}, "run_times": {"this_property": ["r²SCAN+SOC single point with band energies (8 atoms, 48 k-points, with a search for the band edges over many further k-points): 12 s on 16 vCPUs (Intel Xeon)."]}}